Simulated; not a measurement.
{"formula": "C", "space_group": "Fd-3m", "property": "point defect", "of": {"defect": "Sn on C's site"}, "method": {"name": "r²SCAN supercell at one k-point, searched from several starting structures in PBEsol, corrected for its size, and set against HSE06's band edges, with the energies of the states that are stable or nearly so from a larger supercell of 280 atoms", "program": "VASP 6.6.1, with our DFT code for the band edges and the permittivity, and pydefect 0.10.1 for the correction", "known_error": "This sort of defect wasn't checked systematically, but donors' levels deeper than 0.1 eV were 0.4 eV from measured ones on average, and anion vacancies' 0.6 eV; formation energies were 0.5 eV off for Schottky and Frenkel pairs, nearly all in halides, and a like calculation of neutral oxygen vacancies was 0.8 eV off; those tests had no larger supercell."}, "notes": ["The remaining notes are on the crystal's structure and ground state.", "A real form can lie above another if it is made at high pressure or temperature. DFT can also misrank two forms, as r²SCAN puts rutile above anatase, and hcp Co above bcc.", "The gap in r²SCAN is typically 20 to 30% too narrow, by our tests."], "caution": "Some of these results are doubtful; see the notes after them.", "values": {"host_band_gap_eV": 5.3, "stable_charges": null, "transition_levels": [{"charges": "+1/0", "above_valence_band_eV": null, "below_conduction_band_eV": null}], "formation_energy_with_fermi_level_at_valence_band_top_eV": {"+1": null, "0": 13.8}, "formation_energy_with_fermi_level_in_mid_gap_eV": 13.8, "growth_for_these_energies": {"favours_the_defect": "most", "chemical_potentials_from_elements_at_0_K_eV": {"Sn": 0.0, "C": 0.0}, "in_equilibrium_with": ["the phases into which the crystal would decompose, in its place", "elemental C", "elemental Sn"]}, "unpaired_electrons": {"+1": 1, "0": 0}}, "structure": {"origin_choice": 2, "cell": {"a": 3.56}, "sites": [["C", "8a", 0.125, 0.125, 0.125]], "relaxed_in": "r²SCAN", "starting_structure": "a measured one from the Crystallography Open Database"}, "ground_state": {"method": "r²SCAN", "program": "our DFT code", "energy_above_hull_meV_per_atom": 113, "magnetic_order": "none"}, "notes_on_the_results": {"notes": ["Charges from +4 to −2 were calculated, in a supercell of 128 atoms whose images lie 10.1 Å apart. There, at one mean-value k-point, away from Γ, VASP relaxed 21 defect structures with PBEsol, and then, with r²SCAN, the best at each charge that the defect held. A relaxation stops, often at its first step in the second functional, once it is predicted to gain under 4 meV more in the first or 8 meV in the second, and that gain is counted. One that runs out of steps may have up to 50 meV left. The size correction (after Kumagai and Oba) uses a static permittivity of 5.8.", "Aligned by the mean electrostatic potential, HSE06's valence-band top lies 0.60 eV below r²SCAN's, and its conduction-band bottom 0.38 eV above r²SCAN's, whose gap is 4.32 eV with the supercell's settings. Unless it is said below, a deep level stays put while those edges move, so its depth changes by that edge's shift.", "With r²SCAN, VASP also relaxed the states that are stable or nearly so in a larger supercell, of 280 atoms whose images lie 12.8 Å apart, and corrected them likewise. That changed their energies by −0.46 eV at 0. The results include those changes, while the structures, the relaxation that follows a capture and the energy of any state that wasn't run there are the first cell's. Counting from the valence-band top, the first cell alone gave (+1/0) at 0.57 eV. Not all of that is settled. A still larger cell might move the formation energy by up to as much again, either way.", "Not every state passed its checks in the larger supercell: at a charge of +1, a carrier that was held in the first cell didn't stay localised there. So that cell gives no settled energy at a charge of +1. Any figure for that charge is only rough, and takes its change from the nearest states that passed, as −0.46 eV at +1. That leaves the list of stable charges and the level (+1/0) unsettled.", "At a charge of 0, it has 4 C at 1.87 Å, where C had 4 C at 1.54 Å. At a charge of +1, with one unpaired electron and 39% of the atoms' spin on one Sn and two C, it has 4 C at 1.87 to 1.89 Å, where C had 4 C at 1.54 Å.", "These energies put the crystal 113 meV per atom above its competing phases of other formulas, so it is taken as level with them, which narrows the chemical potentials' range or fixes them.", "No figures are given for its capture of an electron at a charge of +1, since the larger supercell changed the energies of the two charges very unequally, but the atoms' relaxation between them was calculated only in the smaller one.", "This method gives each carrier all of its band edge's move from r²SCAN to HSE06, or none of it, though a carrier may really take a part. Carriers that several atoms near the defect share, or that spread widely only in the larger supercell, are given none, which may leave the calculated state too low at a charge of +4, +3, +2 and +1. Carriers in a wide orbital are given all of it, which raises the calculated state by 1.2 eV at a charge of +4, 1.2 eV at +3 and 0.6 eV at +2, and may be too much. So the energy at a charge of +4, +3, +2 or +1 turns on that, and isn't settled. That leaves the same results unsettled.", "These numbers aren't settled, and are only for information. The charges that came out stable are +1 and 0. With the Fermi level at the valence-band top, the formation energy came out at 18.12 eV at a charge of +4, 16.18 eV at +3, 14.81 eV at +2 and 13.22 eV at +1. Counted from the valence-band top, the runs put the level (+1/0) at 0.57 eV.", "No growth is in equilibrium with so unstable a crystal. Its own atoms' chemical potentials are on average 0.11 eV higher than those that are used, and one element's may be many times that, which would shift the formation energies, but not the levels. The supercell's shape and volume were held, and the strain around this Sn reaches its images, so the formation energies may be too high or too low.", "At a charge of 0 the larger supercell changed the energy by far more than is usual, so the two cells may have relaxed to different structures, and the energies and levels there are less sure. Only the nearest neighbours are listed, so longer bonds may be left out. HSE06 often makes so wide a gap too narrow, by a few tenths of an eV or, in the widest, by over 2 eV, so levels may lie further from one edge or both than is given, and one just inside the true gap may be missed. The edges' error also passes into the formation energies of charged states, and of those with a shallow or localised carrier.", "The functionals HSE06 and DD-RSH-CAM agree that this defect can turn positive (a donor level), and that it is stable at a charge of +1 and 0. A level counts here however deep it is, and needn't dope the crystal. The defect has no settled list of charges in r²SCAN. The one level that can be compared is (+1/0): HSE06 and DD-RSH-CAM put it 5% and 8% of the way up their gaps, and differ by 3% of the gap. Levels that aren't settled in r²SCAN are left out of this comparison, and the functionals may differ more on those. These results aren't independent: each hybrid starts from r²SCAN's structures and spins and tries no other charge, and r²SCAN takes HSE06's band edges.", "The remaining notes are on the crystal's structure and ground state.", "Another structure of this formula, a measured one (COD 1200018) in space group R-3m, whose strongest bonds, judged by their lengths, form layers, lies 113 meV per atom below the crystal."]}, "run_times": {"this_property": ["Our DFT code, r²SCAN single point (2 atoms, 9×9×9 k-mesh): 3 s on 4 vCPUs (AMD EPYC).", "Our DFT code, HSE06 single point with band energies (2 atoms, 432 k-points, bands at 2 k-points): 3 s on 16 vCPUs (Intel Xeon).", "Our DFT code, r²SCAN single point with band energies (2 atoms, 12×12×12 k-mesh, bands at 4 k-points): 2 s on 4 vCPUs (AMD EPYC).", "Our DFT code, r²SCAN DFPT Γ-point phonons, permittivity and Born charges with their ground state (2 atoms, 9×9×9 k-mesh, further k-points of its own for the field's response): 4 s on 4 vCPUs (AMD EPYC).", "pydefect, finite-size charge corrections, 24 runs: 1 to 3 s each on 4 vCPUs (AMD EPYC), summing to 54 s.", "Its runs, timed or not, include those on the perfect crystal, and any on an element, but not those behind its hull of competing phases."]}}